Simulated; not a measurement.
{"formula": "RhSbAs", "space_group": "P2_1/c", "property": "elastic stiffness", "method": {"name": "r²SCAN, from the stresses under strains of about 1% with the atoms relaxed, at 0 K", "program": "dft", "known_error": "In our tests of r²SCAN on semiconductors and insulators without moments, the bulk modulus was typically 6% from the measured one (167 crystals), and the shear modulus 4%, mostly too high (57). The strained cells have tetrahedra with Blöchl's correction."}, "notes": ["The constants are the independent ones, in Voigt's notation, with x along a and y in the plane of a and b.", "The first three moduli are a polycrystal's, as Hill's means of Reuss's and Voigt's bounds, and they give the sound speeds and the Debye temperature. The hydrostatic bulk modulus is a single crystal's, in the limit of zero pressure. The minimum conductivity is Cahill's estimate of what vibrations alone would carry in the same solid fully disordered, at high temperature, and isn't the crystal's.", "An elastically stable crystal can still have unstable vibrations.", "The values leave out spin–orbit coupling."], "caution": "The crystal's structure or ground state is in some doubt; see the notes after the results.", "values": {"bulk_modulus_GPa": 131, "shear_modulus_GPa": 81.1, "young_modulus_GPa": 202, "poisson_ratio": 0.24, "elastically_stable": true, "elastic_constants_GPa": {"C11": 243, "C12": 69.6, "C13": 72.8, "C22": 292, "C23": 62.0, "C33": 242, "C44": 72.7, "C55": 67.8, "C66": 95.1, "C15": 14.1, "C25": -15.7, "C35": -26.9, "C46": -24.7}, "density_g_per_cm3": 8.41, "hydrostatic_bulk_modulus_GPa": 130, "bulk_modulus_bounds_GPa": [130, 132], "shear_modulus_bounds_GPa": [76.9, 85.3], "universal_anisotropy_index": 0.56, "bulk_over_shear_modulus": 1.61, "young_moduli_along_x_y_z_GPa": [203, 261, 202], "linear_compressibilities_along_x_y_z_per_TPa": [2.53, 2.27, 2.92], "longitudinal_sound_speed_km_per_s": 5.33, "transverse_sound_speed_km_per_s": 3.11, "mean_sound_speed_km_per_s": 3.44, "debye_temperature_K": 380, "minimum_lattice_thermal_conductivity_W_per_m_K": 0.88}, "measured": ["Measured: density 8.55 g/cm³ (arsenopyrite, 298 K)."], "structure": {"cell": {"a": 6.384, "b": 6.352, "c": 6.433, "beta": 114.83}, "sites": [["Rh", "4e", 0.2152, 0.008, 0.2062], ["Sb", "4e", 0.3445, 0.6285, 0.134], ["As", "4e", 0.1524, 0.1368, 0.8252]], "relaxed_in": "r²SCAN", "starting_structure": "a calculated one from the Materials Project"}, "ground_state": {"method": "r²SCAN", "program": "dft", "energy_above_hull_meV_per_atom": 0, "magnetic_order": "none"}, "notes_on_the_results": {"notes": ["The remaining notes are on the crystal's structure and ground state.", "In r²SCAN, a gap as narrow as this crystal's is often half the real one, or less."]}, "run_times": {"this_property": ["r²SCAN relaxation in a fixed cell for the elastic constants, 8 runs (12 atoms, 1,210 k-points, 5 steps): 47 s to 1.8 min each on 16 vCPUs (AMD EPYC), summing to 9.6 min."]}}